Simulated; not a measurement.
{"formula": "K4Si23", "space_group": "Pm-3n", "property": "relaxed structure and ground state", "method": {"name": "r²SCAN+rVV10", "program": "dft", "in_general": "The crystal is relaxed with density functional theory in a plane-wave PAW code, using r²SCAN+rVV10, with spin. That is r²SCAN, a meta-GGA functional, with the nonlocal rVV10 term for dispersion forces. DFT starts from a learned potential's guess (PET-MAD or PET-OMat) where that lies near the starting structure, and from the starting structure too where the guess goes far. A few collinear magnetic orders are tried wherever a moment survives, and the relaxation keeps the starting symmetry unless such an order lowers it. All this is at 0 K, for perfectly ordered crystals, without zero-point energy, spin–orbit coupling or a Hubbard U."}, "values": {"volume_Å3_per_atom": 20.08, "density_g_per_cm3": 2.46, "formation_energy_eV_per_atom": -0.045, "cohesive_energy_eV_per_atom": 4.29, "band_gap_eV": 0.0, "magnetic_order": "none"}, "structure": {"cell": {"a": 10.273}, "sites": [["K", "2a", 0, 0, 0], ["K", "6c", 0.25, 0, 0.5], ["Si", "6d", 0.25, 0.5, 0], ["Si", "16i", 0.1848, 0.1848, 0.1848], ["Si", "24k", 0, 0.1184, 0.3068]], "relaxed_in": "r²SCAN+rVV10", "starting_structure": "a calculated one from the Materials Project", "before_relaxation": {"space_group": "Pm-3n", "cell": {"a": 10.285}, "sites": [["K", "2a", 0, 0, 0], ["K", "6c", 0.25, 0, 0.5], ["Si", "6d", 0.25, 0.5, 0], ["Si", "16i", 0.185, 0.185, 0.185], ["Si", "24k", 0, 0.1184, 0.3066]]}}, "notes_on_the_results": {"notes": ["Relaxed K₄Si₂₃: space group Pm-3n, 54 atoms in the primitive cell, 20.08 Å³ per atom, 2.46 g/cm³", "Neighbours: K1 has 20 Si (8 at 3.29 and 12 at 3.38 Å). K2 has 24 Si at 3.47 to 3.96 Å. Si1 has 4 Si at 2.40 Å and 4 K at 3.63 Å. Si2 has 4 Si (1 at 2.32 and 3 at 2.38 Å) and 4 K (1 at 3.29 and 3 at 3.81 Å) [12 more Si at 3.80 to 3.86 Å]. Si3 has 4 Si (2 at 2.38, 1 at 2.40 and 1 at 2.43 Å) and 4 K (1 at 3.38, 2 at 3.47 and 1 at 3.96 Å) [10 more Si at 3.82 to 3.90 Å].", "Formation energy: −0.045 eV per atom, from bcc K (space group Im-3m) and Si (space group Fd-3m).", "Magnetism: no moments survive from a start with parallel spins.", "Band gap (r²SCAN+rVV10): none, so it is a metal. Its Fermi level lies about 0.7 eV above a gap of about 1.3 eV, with 8 electrons between them for every 54 atoms. The density of states at the Fermi level, averaged over about 0.1 eV, is 0.36 per eV per atom."]}, "run_times": {"this_calculation": ["The learned potential PET-MAD, first guess at the structure, which DFT may not use (54 atoms): 16 s on 4 vCPUs (Intel Xeon).", "r²SCAN+rVV10 single point, 4 runs (54 atoms): from 11 s (5×5×5 k-mesh) to 17 s (3×3×3 k-mesh, spin-polarised) on 16 vCPUs, summing to 54 s.", "r²SCAN+rVV10 relaxation (54 atoms, 54 k-points, 5 steps): 19 s on 16 vCPUs (Intel Xeon).", "r²SCAN+rVV10 single point with band energies, 2 runs (54 atoms, 54 k-points, bands at 19 k-points): 20 to 23 s each on 16 vCPUs.", "Together these used 32 vCPU-minutes."]}}